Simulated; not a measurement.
{"formula": "Ag2MgSnSe4", "space_group": "I-4", "property": "surface energy and band edges", "of": {"face": "(1 1 2)", "terminations": ["4 Se, with Ag2MgSn at 0.86 Å beneath it as cut", "Ag2MgSn, with 4 Se at 0.86 Å beneath it as cut"]}, "method": {"name": "r²SCAN+rVV10 on a slab", "program": "dft"}, "notes": ["The cut breaks 3.2 Ag–Se (2.63 to 2.65 Å), 1.6 Mg–Se (2.56 Å) and 1.6 Sn–Se (2.55 Å) bonds per nm², for the two new faces together.", "The slab's two sides differ, so its energy and stress are their means, and any pair of numbers is in the order of the terminations.", "The slab is bare and stoichiometric. A learned potential (PET-OMat) chose its cut.", "The values leave out spin–orbit coupling.", "The remaining notes are on the crystal's structure and ground state.", "r²SCAN+rVV10 puts Cu's and Ag's filled d levels too high, so such a compound's gap is typically 0.6 to 1.1 eV too narrow, and can close."], "caution": "Some of these results are doubtful; see the notes after them.", "structure": {"cell": {"a": 6.075, "c": 11.688}, "sites": [["Ag", "2a", 0, 0, 0], ["Ag", "2c", 0, 0.5, 0.25], ["Mg", "2b", 0, 0, 0.5], ["Sn", "2d", 0, 0.5, 0.75], ["Se", "8g", 0.2378, 0.2527, 0.6245]], "relaxed_in": "r²SCAN+rVV10", "starting_structure": "a calculated one from the Alexandria database", "slab": {"atoms": 40, "thickness_A": 17.3, "surface_cell": {"a": 7.25, "b": 8.59, "gamma": 90.0}}}, "values": {"mean_surface_energy_J_per_m2": null, "ionisation_energy_eV": null, "electron_affinity_eV": null}, "ground_state": {"method": "r²SCAN+rVV10", "program": "dft", "energy_above_hull_meV_per_atom": 19, "magnetic_order": "none"}, "notes_on_the_results": {"notes": ["As cut, the slab seems to have an electric field inside, from a polar cut or from charge that passes between its sides, and it wasn't relaxed. Another termination of this face needn't have one. Such a field tilts a slab's levels, and makes its energy depend on its thickness. So its figures are unreliable, and none is given as a value."], "on_the_method": {"known_error": "None applies, since it gives no value."}}, "run_times": {"this_property": ["The learned potential PET-OMat, first guess at the structure, which DFT may not use (8 atoms): 9 s on 4 vCPUs (AMD EPYC).", "The learned potential PET-OMat, screening and relaxations of candidate slabs, 5 runs (at most 128 atoms): from 48 s (1 face) to 6.3 min (14 faces) on 16 vCPUs (AMD EPYC), summing to 11 min.", "r²SCAN+rVV10 single point, 36 runs: from 18 s (32 atoms, 6 k-points, cell with vacuum) to 7.1 min (96 atoms, 25 k-points, cell with vacuum) on 16 vCPUs, summing to 60 min.", "r²SCAN+rVV10 single point, 4 runs (8 atoms): from 21 s (128 k-points) to 37 s (165 k-points) on 4 vCPUs (AMD EPYC), summing to 2.0 min.", "r²SCAN+rVV10 relaxation in a fixed cell, 7 runs (cell with vacuum): from 46 s (32 atoms, 8 k-points, 7 steps) to 4.7 min (64 atoms, 8 k-points, 9 steps) on 16 vCPUs, summing to 15 min.", "r²SCAN+rVV10 single point with band energies, 3 runs (cell with vacuum): from 88 s (40 atoms, 16 k-points, bands at 20 k-points) to 3.6 min (64 atoms, 15 k-points, bands at 17 k-points) on 16 vCPUs (AMD EPYC), summing to 7.2 min.", "r²SCAN+rVV10 single point with band energies, 2 runs (8 atoms, bands at 1 k-point): 11 s (75 k-points) and 14 s (5×5×5 k-mesh) on 4 vCPUs (AMD EPYC).", "HSE06 single point (8 atoms, 75 k-points): 18 s on 16 vCPUs (AMD EPYC).", "HSE06 single point (48 atoms, 6 k-points, cell with vacuum): 31 min on 32 vCPUs (AMD EPYC).", "HSE06 single point, 2 runs (6 k-points, cell with vacuum): 10 min (24 atoms) and 19 min (32 atoms) on 16 vCPUs (AMD EPYC).", "Together these used 50 vCPU-hours.", "These runs were for 8 cuts of its faces together."]}}